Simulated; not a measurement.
{"reaction": "ZnMeBr → ZnMe + Br", "what": "Loss of Br from bromo(methyl)zinc as a radical, in the gas", "ligands": {"Me": "methyl"}, "about": "Each species is calculated as one uncharged molecule in vacuum, in its lowest form found, whatever its form in a real solid, liquid or vapour. Molecules are chosen to fill series, and some have never been made.", "series": ["Loss of Br from MMeBr as a radical, in the gas", "Loss of X from ZnMeX as a radical, in the gas", "Loss of Br from ZnBrZ as a radical, in the gas"], "method": {"program": "Our DFT code, in Gaussian basis sets, with all electrons and scalar relativity (X2C).", "structures": "Shapes, conformers and spins were searched with the learned potential OrbMol-v2. The lowest few of each spin were then relaxed in PBE0-D3(BJ), which also gave the harmonic vibrations. That used x2c-TZVPPall on C and H, and the energies' basis on other atoms.", "energies": "Single points on those structures, each with a search for lower electronic states, in x2c-TZVPPall (quadruple zeta from K on) with added diffuse functions, and with no counterpoise correction. Open shells are unrestricted, and so is a singlet where that lowers it. Each species has the spin that is lowest in ωB97M-V, which is the main method. ωB97M(2) is a double hybrid.", "CCSD(T)": "On restricted Hartree–Fock orbitals, in x2c-TZVPPall, plus MP2's change on going to x2c-QZVPPall with added diffuse functions. Hf to Hg instead have cc-pwCVTZ-PP and cc-pwCVQZ-PP, with core potentials. The valence is correlated, with any shells just under it, and the rest is frozen. It isn't extrapolated to a complete basis.", "ωB97M-V in PySCF": "A repeat in a second code, PySCF, on the same structures, in def2-TZVPPD, which has core potentials beyond Kr and otherwise no relativity.", "thermal_terms": "An ideal gas at 1 bar, of rigid rotors with PBE0-D3(BJ)'s unscaled harmonic vibrations. The entropy of modes under about 100 cm⁻¹ is damped by Grimme's formula. Only one conformer counts, so entropies and free energies of floppy molecules are rough. All the methods share these terms, and the spin–orbit shift.", "charges_and_bond_orders": "Intrinsic charges and spin populations come from our DFT code's own form of intrinsic atomic orbitals, and bond orders are Wiberg–Mayer indices in similar orbitals.", "spin_orbit_coupling": "Only degenerate radicals' first-order lowering is counted, from their PBE0 orbitals, or for a free atom from our DFT code's built-in PBE atom."}, "check_against_measurements": "On 36 measured main-group bond enthalpies (nearly all to H, halogens or alkyls, and none of them to Ga or In), ωB97M-V is off by a mean of 10 kJ/mol (3.1%), and passes the marks that were set beforehand. Its changes between like molecules are 18% off, and 40 of the 40 clear ones have the right sign. The other methods' mean errors are PBE0-D3(BJ) 4.7% on 39, r²SCAN-D4 5.4% on 39, ωB97M(2) 3.3%, CCSD(T) 3.3% on 38. Cases that the two ωB97M functionals were probably fitted to don't count for those.", "check_of_the_search": "Of 139 random reactions that were searched again, with 2.5 times the effort and other random starts, 0 of 263 species and 2 of 32 saddles came out over 4 kJ/mol lower. The largest fall in a barrier was 41 kJ/mol (13%). The reaction enthalpies moved by a mean of 0.1 kJ/mol (0.04%). That leaves out 1 whose repeat hadn't ended.", "products_less_reactants": {"enthalpy_at_298_K_kJ_per_mol": {"ωB97M-V": 394.5, "PBE0-D3(BJ)": 395.8, "r²SCAN-D4": 400.1, "ωB97M(2)": 405.9, "CCSD(T)": 409.6, "ωB97M-V in PySCF": 396.5}, "agreement": "The 6 values agree on its sign. They span 15 kJ/mol, or 4% of ωB97M-V's.", "its_parts_kJ_per_mol": {"ωB97M-V electronic energy": 414.0, "spin–orbit shift": -15.4, "PBE0-D3(BJ) zero-point energy": -6.0, "heating to 298 K": 1.9}, "PBE0-D3(BJ)_entropy_at_298_K_J_per_mol_K": 129, "ωB97M-V_Gibbs_energy_at_1_bar_kJ_per_mol": {"298 K": 356, "500 K": 329, "700 K": 303}, "D3(BJ)_dispersion's_part_of_PBE0's_value_kJ_per_mol": 3.5}, "the_broken_bond_in_PBE0-D3(BJ)": {"ligand": "Br", "distances_Å": {"Zn–Br": 2.225}, "bond_order": 0.46, "relaxed_force_constant_N_per_m": 208, "ligand's_intrinsic_charge_e": -0.69, "ligand's_Bader_charge_e": -0.55, "electronic_energy_to_part_the_unrelaxed_fragments_kJ_per_mol": 419, "their_relaxation_afterwards_kJ_per_mol": {"the rest": -4, "the ligand": 0}}, "ceilings_on_the_rate": {"method": "A rough ceiling, as no path was searched: the equilibrium constant, times the rate at which the two products would rejoin if every collision of hard spheres 5 Å across did so, and at most kT/h. A barrier to rejoining, a change of spin or the need to line up makes the real rate lower, perhaps by powers of ten. It's the forward rate alone, in the high-pressure limit, so a small molecule at a reactor's pressure can be far slower, and a surface far faster. The rates aren't checked against measurements, and an error of 10 kJ/mol changes one 8-fold at 300 °C. The methods share their entropies, whose error can be tenfold too, and isn't in the spread.", "200 °C": {"log10_of_the_rate_per_s": {"ωB97M-V": -27.0, "PBE0-D3(BJ)": -27.1, "r²SCAN-D4": -27.6, "ωB97M(2)": -28.2, "CCSD(T)": -28.6}, "spread_across_methods_in_powers_of_ten": 1.7, "in_ωB97M-V": {"set_by": "the products' parting", "ΔH_kJ_per_mol": 394, "log10_of_the_prefactor_of_exp(−ΔH/RT)_per_s": 16.6}}, "300 °C": {"log10_of_the_rate_per_s": {"ωB97M-V": -19.4, "PBE0-D3(BJ)": -19.5, "r²SCAN-D4": -19.9, "ωB97M(2)": -20.4, "CCSD(T)": -20.8}, "spread_across_methods_in_powers_of_ten": 1.4, "in_ωB97M-V": {"set_by": "the products' parting", "ΔH_kJ_per_mol": 394, "log10_of_the_prefactor_of_exp(−ΔH/RT)_per_s": 16.6}}, "400 °C": {"log10_of_the_rate_per_s": {"ωB97M-V": -14.1, "PBE0-D3(BJ)": -14.2, "r²SCAN-D4": -14.5, "ωB97M(2)": -14.9, "CCSD(T)": -15.2}, "spread_across_methods_in_powers_of_ten": 1.2, "in_ωB97M-V": {"set_by": "the products' parting", "ΔH_kJ_per_mol": 394, "log10_of_the_prefactor_of_exp(−ΔH/RT)_per_s": 16.5}}}, "species": [{"species": "ZnMeBr", "name": "bromo(methyl)zinc", "formula": "CH3BrZn", "spin": "singlet", "starts_relaxed": {"by the learned potential": 24, "by DFT, until clearly higher": 3}, "in_PBE0-D3(BJ)": {"bonds_to_the_centre": [{"ligand": "Me", "count": 1, "distances_Å": {"Zn–C": 1.914}, "bond_order": 0.65, "relaxed_force_constant_N_per_m": 238, "ligand's_intrinsic_charge_e": -0.51}, {"ligand": "Br", "count": 1, "distances_Å": {"Zn–Br": 2.225}, "bond_order": 0.46, "relaxed_force_constant_N_per_m": 208, "ligand's_intrinsic_charge_e": -0.69}], "angles_degrees": {"Br–Zn–C": [180]}, "centre's_charge_e": {"intrinsic": 1.2, "Bader": 0.87}, "dipole_moment_D": 2.35, "highest_filled_level_eV": -8.16, "orbital_gap_eV": 7.35, "zero_point_energy_kJ_per_mol": 95.7, "entropy_at_298_K_J_per_mol_K": 301, "strongest_harmonic_infrared_bands_[cm⁻¹,km/mol]": [[292, 18], [595, 25], [714, 53], [3056, 9], [3148, 9]], "atoms_Å": "Zn 0.000 0.000 0.000; C 1.439 -0.548 1.137; H 1.277 -0.191 2.154; H 2.384 -0.144 0.771; H 1.511 -1.637 1.157; Br -1.670 0.636 -1.325"}}, {"species": "ZnMe", "name": "methylzinc", "formula": "CH3Zn", "spin": "doublet", "⟨S²⟩_in_ωB97M-V": 0.756, "starts_relaxed": {"by the learned potential": 16, "by DFT, until clearly higher": 3}, "in_PBE0-D3(BJ)": {"bonds_to_the_centre": [{"ligand": "Me", "count": 1, "distances_Å": {"Zn–C": 2.005}, "bond_order": 0.64, "relaxed_force_constant_N_per_m": 138, "ligand's_intrinsic_charge_e": -0.57}], "centre's_charge_e": {"intrinsic": 0.57, "Bader": 0.32}, "centre's_intrinsic_spin_population": 0.57, "dipole_moment_D": 0.25, "highest_filled_level_eV": -5.12, "orbital_gap_eV": 2.98, "zero_point_energy_kJ_per_mol": 89.6, "entropy_at_298_K_J_per_mol_K": 254, "strongest_harmonic_infrared_bands_[cm⁻¹,km/mol]": [[452, 9], [1099, 5], [1432, 8], [3048, 14], [3156, 14]], "atoms_Å": "Zn 0.000 0.000 0.000; C -0.576 1.167 -1.526; H -1.552 1.592 -1.293; H -0.636 0.559 -2.429; H 0.159 1.962 -1.656"}}, {"species": "Br", "name": "bromine atom", "formula": "Br", "smiles": "[Br]", "spin": "doublet", "⟨S²⟩_in_ωB97M-V": 0.752}], "run_times": ["search over shapes, conformers and spins, with the learned potential OrbMol-v2, 2 runs (5 to 6 atoms): 18 to 25 s each on 4 vCPUs (AMD EPYC).", "PBE0-D3(BJ) relaxations and vibrations, in our DFT code, 3 runs (1 to 6 atoms): 7 to 176 s each on 4 vCPUs (AMD EPYC, Intel Xeon).", "single points in four functionals, with PBE0's charges and bond orders, in our DFT code, 3 runs (1 to 6 atoms): 12 to 57 s each on 4 vCPUs (AMD EPYC, Intel Xeon).", "CCSD(T) in a triple-zeta basis, and MP2 in a quadruple-zeta one, in our DFT code (6 atoms): 28 s on 8 vCPUs (AMD EPYC).", "CCSD(T) in a triple-zeta basis, and MP2 in a quadruple-zeta one, in our DFT code, 2 runs (1 to 5 atoms): 4 to 20 s each on 4 vCPUs (AMD EPYC).", "PBE0-D3(BJ) single points of the two unrelaxed fragments, in our DFT code (5 atoms): 6 s on 4 vCPUs (AMD EPYC)."]}